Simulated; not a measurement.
{"film": "amorphous InGaZnO₄ (cooled at 270 K/ps)", "defect": "one added O", "series": "Added O atoms in amorphous InGaZnO₄ (cooled at 270 K/ps), from site to site", "method": "Plane-wave PAW DFT in our DFT code, at the one k-point (¼, ¼, ¼) and at the film's own fixed lattice. r²SCAN found the structures, with the middle of a smooth cutoff at 330 eV in the searches and then at 540 eV. HSE06, DD-PBE0 and HISS are single points at those structures, at 510 eV. DD-PBE0 has 1/ε∞ = 0.279 of exact exchange, by the film's calculated ε∞, and HISS is a double range-separated hybrid. An even number of electrons was relaxed without spin, and then tested for a lower magnetic state in r²SCAN, but in the hybrids only at a peroxide's saddles with a narrow gap. \"HSE06, relaxed\" is no single point, but has each structure converged again in HSE06. At each charge DFT relaxed starting structures about the site. Where a first round of those gave a form of the wanted sort, with an even number of electrons, a learned potential proposed more. The lowest form of that sort was taken, which needn't be the lowest in the cell. Where hops were searched, it then settled, step by step, into any lower minimum that it reaches with its charge kept, either over less than 0.2 eV or, if that minimum is no hop away, by a way no higher than its lowest hop. The film wasn't annealed about it. At −2 the added O is an oxide ion like the rest, and is taken to be the one that is left over when all O are matched to the perfect film's sites by the least movement. At 0 two O are bonded, as a peroxide. The first starts lay within about 3.5 Å of the chosen O, and were followed wherever they relaxed to. The charge −1, which has one hole within 4.2 Å of the added O, was searched from their forms. A single hole counts as trapped if two atoms have at least 0.45 of its spin in r²SCAN, by Hirshfeld's moments. r²SCAN tends to spread a hole, and to distort the film too little about it. It may find none where a hybrid would, and the hybrids' single points may bind one too weakly. That, or a missed form, would make the correlation energy U too low. So a hole was also relaxed in HSE06 directly, with the metals pushed back from one O near the defect, and the spin set there. It began from r²SCAN's lowest minimum, or from the form with no hole, and r²SCAN's starts may include its result. In \"HSE06, relaxed\", levels and comparisons between sites take the lower of the two forms, unless that hole went over 4.2 Å away. Where it's over 0.1 eV the lower, those comparisons leave out the other methods' values that involve this charge, as a film's means always do. They leave out those values in every method where HSE06's hole didn't stay at the defect, and r²SCAN's lies over 0.2 eV above one that spread or went elsewhere. A formation energy has the Fermi level at the same method's conduction edge, counts O from ½O₂ at rest, and has Kumagai and Oba's correction for a charge's images. A level (q/q′) is the Fermi level at which those charges' lowest forms tie. Unless they say otherwise, levels are counted from the same method's conduction edge in the perfect cell, with its atoms at rest, so a positive one is in the band. The valence edge is that cell's highest filled level, and a level under it means that the holes would rather be in the band. Two charges' forms may lie at different places, and what is calculated from both then includes the energy of that move. The edges are from a 2×2×2 mesh through Γ. Electrons that spread over more than a quarter of the atoms are the band's, and give no value. Atoms' charges and spins, lengths and harmonic wavenumbers are r²SCAN's, the last with all but the defect's own atoms held. A free energy adds the ideal gases, those atoms' modes and an O₂'s spin states, less the chosen O's three modes for each O of the film that those atoms include or replace, and no other change in the film's vibrations or edges. To see whether the glass itself had relaxed, each of r²SCAN's forms was undone and relaxed, which can miss a gain. A form one hop away wasn't, and may include one. It's the end of a hop that was recorded, and others may end lower. In, Ga and Zn count as bonded to O, F or N within 2.65, 2.35 and 2.5 Å, and to Cl within 0.35 more. Two anions are bonded within 2.1 Å, or 2.3 with Cl. A metal's count of O leaves out an added O₂. Its bond to O is broken or made if it passes that length by 0.15 Å on both sides. Coordinates are in Å from the middle of the defect's anions, or from the O that has most of a lone hole, as are a form's distances to the chosen site and to other forms. The film's change leaves out any atom that is added or taken out, with its bonds.", "film's_making": "The film is modelled by 8 cubic, periodic and stoichiometric cells of 168 atoms, with no surface and no hydrogen of their own. A learned potential cooled each from a melt, at 270 K/ps from 1,900 to 700 K, at no pressure. r²SCAN relaxed the cells to zero pressure, though a cube keeps a shear stress of about 1 GPa, and aged them: it put a vacancy (neutral, and +2) or a proton at each O, or a hydride beside each metal atom, relaxed, undid that and relaxed again, and kept any form that was over 0.04 eV lower with no O–O or metal–metal bond. A wider search can still find lower ones. A sputtered or ALD film isn't made so, and its structure may differ.", "known_errors": "At 30 sites of ten such defects in three compositions, r²SCAN's search was repeated with up to twice the starts and other random shakes. Of their 55 forms, 51 kept their energy within 0.05 eV. The other four differed by 0.3 to 0.5 eV (20 to 35% of r²SCAN's mean gap), two each way, so a search can miss a lower form. In cells four times as large, relaxed again in r²SCAN at the lower cutoff and with no new search, 55 formation energies moved by 0.13 eV, and 39 levels by 0.12 (root mean squares; both about 9% of that gap). Those of charged added O, of two holes and of two trapped electrons moved by up to 0.5. At the same structures, 16 r²SCAN levels differed in VASP by 0.04 eV, and 47 formation energies by 0.08 (root mean squares; 3 and 6% of that gap). From each method's conduction edge, 27 two-electron levels of added O, and of N, F or Cl in an O's place, lay on average 0.60 eV higher in r²SCAN than in the RPA with G₀W₀'s edge, and 0.42 higher in HSE06 (20 and 14% of G₀W₀'s gap). DD-PBE0's and HISS's differed from the RPA's by 2 and 4% of it (root mean squares).", "lab_check": "No energy or level of this defect in an amorphous film was compared with a measurement, so those and their trends with composition are unchecked. We found no sound measured energy of a peroxide of In, Ga or Zn. In crystals, the enthalpies of making Li₂O₂, SrO₂ and BaO₂ from their metals' oxides and O₂ were compared with measured ones, at 298 K and with r²SCAN's harmonic modes. HSE06's were too high by 0.29 eV for each added O (a root mean square; 49% of their size), which misses our bar of 0.2 eV, DD-PBE0's by 49%, HISS's by 41% and r²SCAN's by 27%. HSE06's changes between metals were off by 17% of the measured changes, within our bar of 50%. HSE06's gap of amorphous InGaZnO₄ is 21% under measured ones, and DD-PBE0's and HISS's are 8 to 9% over.", "cell": {"atoms": "In24 Ga24 Zn24 O96", "side_Å": 12.96, "film's_density_g/cm³": 5.75}, "site": "cell 8, site 107, an O that was chosen at random, apart from its cell's others, though its defect then led to a lower form of the cell", "cell's_gap_eV": {"r²SCAN": 1.5, "HSE06": 2.64, "DD-PBE0": 3.62, "HISS": 3.53, "HSE06, relaxed": 2.68}, "calculated_static_permittivity_in_the_correction": 12.3, "charges": [{"charge": "0", "starting_structures": "42", "it_is": "a peroxide ion", "bonds": ["O–O at 1.503 Å"], "its_anions": [{"atom": "O", "its_metals_(and_how_many_O_each_has)": "Zn at 2.02 Å (4 O), Ga at 2.06 Å (5 O)", "Bader_charge_e": -0.71}, {"atom": "O", "its_metals_(and_how_many_O_each_has)": "Ga at 1.98 Å (5 O), Zn at 2.03 Å (5 O)", "Bader_charge_e": -0.73}], "from_the_chosen_site_Å": 1.79, "film's_change": {"furthest_move": "O by 1.55 Å", "move_over_0.5_Å": "7 O, 2 Zn, 2 In and 1 Ga", "bonds_broken": "1 In–O, 2 Ga–O and 4 Zn–O", "bonds_made": "1 In–O, 1 Ga–O and 4 Zn–O"}, "atoms_within_3.5_Å_xyz": "O -0.56 0.07 -0.50; O 0.56 -0.07 0.50; Ga 1.53 -1.32 -0.70; Zn -2.00 1.00 0.55; Ga 0.08 0.93 -2.26; Zn 0.21 0.62 2.38; O 1.82 0.26 -1.78; Ga -1.14 -2.09 0.97; O -1.84 -0.57 1.74; O 0.32 -2.68 -0.07; O 0.59 2.70 -0.59; Zn 2.32 1.81 -0.63; O -1.00 2.09 1.95; O -1.57 1.96 -2.26", "its_own_atoms'_wavenumbers_cm⁻¹": [829, 560, 465, 284, 274, 216], "to_add_for_a_free_energy_eV": {"against": "0.2 bar of O₂", "100 °C": 0.38}}, {"charge": "−1", "starting_structures": "8", "its_anions": [{"atom": "O", "its_metals_(and_how_many_O_each_has)": "Ga at 1.87 Å (4 O), Zn at 1.99 Å (5 O), In at 2.25 Å (6 O)", "Bader_charge_e": -1.16, "spin": 0.28}], "atoms_with_at_least_0.1_of_the_hole's_spin": [{"atom": "O", "its_metals_(and_how_many_O_each_has)": "Zn at 2.10 Å (5 O), In at 2.16 Å (6 O), In at 2.21 Å (6 O)", "Bader_charge_e": -0.91, "spin": 0.62, "is_the_defect's_own_atom": false}, {"atom": "O", "its_metals_(and_how_many_O_each_has)": "Ga at 1.87 Å (4 O), Zn at 1.99 Å (5 O), In at 2.25 Å (6 O)", "Bader_charge_e": -1.16, "spin": 0.28, "from_the_first_Å": 2.44, "is_the_defect's_own_atom": true}], "from_the_chosen_site_Å": 3.25, "film's_change": {"furthest_move": "O by 1.29 Å", "move_over_0.5_Å": "6 O, 2 Ga, 2 Zn and 1 In", "bonds_broken": "3 In–O, 2 Ga–O and 3 Zn–O", "bonds_made": "2 In–O, 1 Ga–O and 4 Zn–O"}, "of_which_the_images'_correction_in_r²SCAN_eV": 0.07, "the_hole_as_it_relaxed_in_HSE06_directly,_with_that_method's_lengths_and_spins": {"its_anions": [{"atom": "O", "its_metals_(and_how_many_O_each_has)": "Ga at 1.86 Å (4 O), Zn at 1.99 Å (5 O), In at 2.24 Å (6 O)", "spin": 0.23}], "atoms_with_at_least_0.1_of_the_hole's_spin": [{"atom": "O", "its_metals_(and_how_many_O_each_has)": "Zn at 2.17 Å (5 O), In at 2.17 Å (6 O), In at 2.22 Å (6 O)", "spin": 0.73, "is_the_defect's_own_atom": false}, {"atom": "O", "its_metals_(and_how_many_O_each_has)": "Ga at 1.86 Å (4 O), Zn at 1.99 Å (5 O), In at 2.24 Å (6 O)", "spin": 0.23, "from_the_first_Å": 2.39, "is_the_defect's_own_atom": true}], "from_the_chosen_site_Å": 3.21, "from_the_other_charges'_forms_Å": {"0": 3.9, "−2": 0.5}, "film's_change": {"furthest_move": "O by 1.28 Å", "move_over_0.5_Å": "5 O, 3 Zn, 2 Ga and 1 In", "bonds_broken": "3 In–O, 2 Ga–O and 3 Zn–O", "bonds_made": "2 In–O, 1 Ga–O and 4 Zn–O"}}}, {"charge": "−2", "starting_structures": "39", "it_is": "an oxide ion", "its_anions": [{"atom": "O", "its_metals_(and_how_many_O_each_has)": "Ga at 1.86 Å (4 O), Zn at 1.98 Å (4 O), Zn at 2.17 Å (4 O), In at 2.33 Å (6 O)", "Bader_charge_e": -1.32}], "from_the_chosen_site_Å": 3.43, "film's_change": {"furthest_move": "O by 1.36 Å", "move_over_0.5_Å": "5 O, 2 Zn, 2 Ga and 1 In", "bonds_broken": "3 In–O, 2 Ga–O and 4 Zn–O", "bonds_made": "2 In–O, 1 Ga–O and 3 Zn–O"}, "atoms_within_3.5_Å_xyz": "O 0.00 0.00 0.00; Ga 1.60 -0.33 0.90; Zn 0.45 -0.10 -1.93; Zn -1.19 1.58 0.90; In -2.12 -0.92 -0.33; O 2.07 1.43 1.10; O -2.60 1.14 -0.34; Ga 1.39 2.49 -0.24; O 1.50 1.61 -1.88; O -1.02 -2.66 -0.61; O -0.63 1.11 2.70; O -1.55 -0.56 -2.54; Zn 0.97 -2.87 -0.43; O 1.44 -1.26 2.45; O 1.21 -1.86 -2.18; O -0.24 3.21 0.30; O 2.80 -1.62 0.24; O -2.95 -0.78 1.67", "its_own_atoms'_wavenumbers_cm⁻¹": [581, 433, 312], "highest_filled_Kohn–Sham_level,_where_it's_over_the_valence_edge_and_lies_at_the_defect,_from_the_conduction_edge_eV": {"r²SCAN": -0.88, "HSE06": -2.01, "DD-PBE0": -2.99, "HISS": -2.91, "HSE06, relaxed": -2.09}, "of_which_the_images'_correction_in_r²SCAN_eV": 0.38, "to_add_for_a_free_energy_eV": {"against": "0.2 bar of O₂"}}], "between_the_charges'_forms_in_r²SCAN_Å": {"0 and −1": 4.0, "0 and −2": 4.3, "−1 and −2": 0.4}, "notes": ["Adding this defect and undoing it lowered the cell by 0.63 eV in r²SCAN, so the search began again from the lower cell, in which the chosen O may have moved, and all values are counted from that."], "note_on_the_runs": "A run of rough relaxations has up to four, with the time of all and the steps of the longest.", "run_times": ["rough r²SCAN relaxations of a search, in our DFT code, 125 runs (168 to 169 atoms): 75 to 2,141 s each on 4 vCPUs (AMD EPYC, Intel Xeon).", "relaxations with a learned potential, and not DFT, 8 runs (169 atoms): 5 to 9 s each on one shared H100.", "r²SCAN relaxation and single point, in our DFT code, 10 runs (168 to 169 atoms): 230 to 511 s each on 8 vCPUs (AMD EPYC, Intel Xeon).", "single points in HSE06, DD-PBE0, HISS, with the search for lower states, in our DFT code, 2 runs (169 atoms): 45 to 118 s each on one H100.", "HSE06 relaxation and single point, in our DFT code, 3 runs (168 to 169 atoms): 388 to 1,519 s each on 16 vCPUs (AMD EPYC, Intel Xeon).", "r²SCAN force constants by finite differences, in our DFT code, 3 runs (168 to 169 atoms): 298 to 545 s each on 8 vCPUs (AMD EPYC, Intel Xeon).", "HSE06 relaxation and single point, in our DFT code, 2 runs (169 atoms): 47 to 58 s each on one H100.", "single points in HSE06, DD-PBE0, HISS, with the search for lower states, in our DFT code, 2 runs (168 to 169 atoms): 887 to 1,007 s each on 16 vCPUs (AMD EPYC, Intel Xeon).", "the molecule O₂ in each method, in our DFT code (2 atoms): 69 s on one H200.", "rough r²SCAN relaxations of a search, in our DFT code (168 atoms): 49 s on 8 vCPUs (AMD EPYC).", "single points in r²SCAN, HSE06, DD-PBE0, HISS, with the search for lower states, in our DFT code (168 atoms): 8,068 s on 32 vCPUs (Intel Xeon).", "single points in HSE06, with the search for lower states, in our DFT code (168 atoms): 38 s on one H100."]}